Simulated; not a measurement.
{"formula": "Ac4RhIr2", "space_group": "C2/m", "property": "optical response and colour of a metal", "method": {"name": "r²SCAN", "program": "dft", "known_error": "In our tests on 21 metals, its reflectance near 633 nm missed the measured one by 4 percentage points in the median, but by 19 to 28 in copper, TiN and AuAl₂, and in an earlier test by 38 in VN."}, "notes": ["The spectrum is that of independent particles, without local fields or spin–orbit coupling. The free electrons' damping isn't calculated, but taken as 0.1 eV. The transitions between bands are smeared by 0.1 eV, and their lifetimes, which would smooth peaks and dips, are left out.", "A reflectance is a flat surface's at normal incidence, and the colour is that of its mirror reflection in daylight. They and ε are means over polarisations. The film is free-standing and has that mean ε, and the sunlight is AM1.5G. The sphere is far smaller than the wavelength, and a value for a range is a mean over photon energy. The dip is the lowest clear local minimum from 390 to 750 nm, and its place is only rough.", "The lowest plasmon is taken as the first energy at which ε₁ rises through zero with an ε₂ under 2, or under 5 if that zero is sharp. The strongest peak of energy loss can lie far higher. Over 8 eV ε₁ often grazes zero, so the plasmon can be many eV wide, and another zero could have counted. Its energy hasn't been tested against measurement."], "structure": {"cell": {"a": 15.002, "b": 4.491, "c": 7.632, "beta": 120.46}, "sites": [["Ac", "4i", 0.1349, 0, 0.7993], ["Ac", "4i", 0.3739, 0, 0.706], ["Rh", "2a", 0, 0, 0], ["Ir", "4i", 0.2409, 0, 0.2399]], "relaxed_in": "r²SCAN", "starting_structure": "a calculated one from the Alexandria database"}, "values": {"unscreened_plasma_energy_of_free_electrons_eV": 3.62, "least_unscreened_plasma_energy_over_polarisations_eV": 3.28, "polarisation_of_plasmon_and_onset": "in the direction in which the crystal conducts best", "lowest_plasmon_eV": 11.62, "interband_onset_eV": null, "reflectance_percent": {"450 nm": 45, "550 nm": 46, "633 nm": 45, "650 nm": 45}, "permittivity_at_633_nm": {"ε1": 5.6, "ε2": 16}, "dip_in_reflectance": {"wavelength_nm": 630, "reflectance_percent": 45}, "interband_ε2": {"0.5 eV": 23, "0.75 eV": 18, "1 eV": 18, "1.25 eV": 21, "1.5 eV": 19, "2 eV": 16, "3 eV": 16, "5 eV": 5.8}, "colour_CIELAB": {"L*": 74, "a*": -1, "b*": 0, "C*": 1}, "sunlight_absorbed_by_an_opaque_piece_percent": 50, "daylight_through_a_10_nm_film_percent": 27, "width_of_hyperbolic_range_eV": 0.0, "absorption_of_a_small_sphere_in_water_um2_per_um3": {"400 to 700 nm": 14, "700 to 1350 nm": 6.2}, "mean_interband_ε2_from_800_to_2500_nm": 19}, "ground_state": {"method": "r²SCAN", "program": "dft", "energy_above_hull_meV_per_atom": 6, "magnetic_order": "none"}, "notes_on_the_results": {"notes": ["The free electrons' plasma energy is 3.62 eV (3.8 at 14° from c, 3.7 along b and 3.3 at 17° from a). The plasmon is given for light polarised in the direction in which the crystal conducts best. That polarisation's ε₁ first rises through zero at 0.87 eV, but with an ε₂ of 17 that is too damped to count as a plasmon. The lowest zero that is sharp, or has little loss, is the plasmon at 11.62 eV.", "Up to 8 eV, the mean ε₂ of the transitions between bands has a local peak of 6.2 at 7.2 eV. For light polarised in the direction in which the crystal conducts best, the ε₂ of the transitions between bands is already over 1 at 0.3 eV, the lowest energy that is looked at, so no onset is given. A clear window, in which it stays under 1 just above the plasmon, is looked for only where the plasmon lies under 5 eV.", "At 633 nm, depending on the polarisation, the reflectance runs from 43 to 47%, a contrast of 4 points.", "The absorption of a small sphere of it in water has no strong, clear peak between 0.5 and 5 eV, but rises to 92 μm² per μm³ by 5 eV. The sphere's plasmon needs ε₁ near −3.5 and a small ε₂.", "From 2.94 eV to 3.61 eV, ε₁ is negative for one polarisation and positive for another, and that is the widest of several such stretches. But to count as hyperbolic it has to be larger in size than ε₂ in both, and no such range is 0.05 eV wide. Within that stretch it comes nearest at 3.15 eV, where ε is −3.3 + 16i nearly perpendicular to the bc plane and 3.0 + 15i along b."]}, "run_times": {"this_property": ["r²SCAN single point with independent-particle optics (7 atoms, 288 k-points, 123 empty bands, k·p interpolation between the k-points): 32 min on 16 vCPUs (Intel Xeon)."]}}